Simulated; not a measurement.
{"formula": "ThRhGa", "space_group": "P-62m", "property": "dilute substitutional solute", "of": {"solute": "Sn"}, "method": {"name": "r²SCAN supercell, relaxed in a fixed cell and corrected for its strain", "program": "dft", "known_error": "In pure non-magnetic metals, plain r²SCAN missed 22 measured heats of solution by 0.13 eV on average and up to 0.5, 32 changes of volume by 0.6 Å³ and up to 3.8, with transition metals' the worst, and 18 bindings with a vacancy by 0.07 eV and up to 0.2, and all three heats at saturation were 0.3 to 0.7 eV too high; no compound was checked."}, "notes": ["One atom of Sn took the place of one of Ga or Rh or Th in a supercell of 54 atoms that repeats every 10.9 Å, and the atoms were relaxed in the fixed cell. Each of four unlike sites was calculated.", "An element's sites are numbered in the order in which the structure lists them.", "The values leave out spin–orbit coupling."], "structure": {"cell": {"a": 7.183, "c": 4.092}, "sites": [["Th", "3f", 0.4154, 0, 0], ["Rh", "1a", 0, 0, 0], ["Rh", "2d", "1/3", "2/3", 0.5], ["Ga", "3g", 0.7664, 0, 0.5]], "relaxed_in": "r²SCAN", "starting_structure": "a calculated one from the Materials Project"}, "values": {"replaces": "Ga", "heat_of_solution_from_its_element_eV": -0.82, "chemical_potential_of_the_replaced_atom_for_that_heat_from_its_element_eV": -0.87, "heat_of_solution_at_saturation_eV": 0.12, "change_of_volume_Å3_per_solute_atom": 6.8}, "ground_state": {"method": "r²SCAN", "program": "dft", "energy_above_hull_meV_per_atom": 0, "magnetic_order": "none"}, "notes_on_the_results": {"notes": ["Its heat of solution on Ga is −0.82 eV, counted from grey Sn (space group Fd-3m), so dissolving it gives off heat. That is for the growth of the host that favours the solute most, with a chemical potential, counted from the element at 0 K, of −0.87 eV for Ga, in equilibrium with solid ThRh from the Materials Project. The heat would be 0.25 eV on Rh2, 0.27 eV on Rh1 and 0.39 eV on Th, in the growth that favours each. So those differences needn't be site preferences. The Sn prefers the site of Ga to that of Rh2 by 1.07 eV where the host is grown poorest in Ga or Rh, and the site of Ga to that of Th by 0.98 eV where it is poorest in Th. At saturation the heat on Ga is 0.12 eV, with chemical potentials, counted from the elements at 0 K, of −0.65 eV for Sn and −0.57 eV for Ga, in equilibrium with solid ThRhSn from the Materials Project. The higher the heat at saturation, the less dissolves. r²SCAN puts grey tin about 0.1 eV too low beside the metal, which raises a heat that is counted from it.", "With the Sn on Ga, relaxing moves the nearest atoms: 4 Rh by 0.05 Å outwards; 2 Ga by 0.05 Å outwards. The Sn ends 0.04 Å off the site, and as nearest neighbours has 4 Rh at 2.72 to 2.84 Å and 2 Ga at 2.99 Å. By the cell's stress and the host's bulk modulus, each atom of Sn would swell the crystal by 6.8 Å³, or 33% of a mean atom's volume. For the fixed cell's strain, 0.01 eV has been taken off its energy there. This state has no moments, and no run started with one on the solute.", "On Rh2 the Sn would change the volume by +16.1 Å³, and has 3 Ga at 2.88 Å and 6 Th at 3.14 Å. On Rh1 it would change the volume by +14.3 Å³, and has 6 Ga at 2.81 Å and 3 Th at 3.18 Å. On Th it would change the volume by −7.7 Å³, and has 5 Rh at 2.78 to 2.91 Å and 6 Ga at 3.15 to 3.51 Å.", "No site between the atoms was calculated. Each cell was relaxed again after the Sn had been pushed 0.3 Å off its place, so that no symmetry could hold it. That gained no more than 0.02 eV. A lower form may still have been missed. Zero-point motion and the entropy of vibrations are left out."]}, "run_times": {"this_property": ["Choice of a supercell: 2 s on 16 vCPUs (AMD EPYC).", "r²SCAN single point, 11 runs: from 33 s (9 atoms, 1,050 k-points) to 8.3 min (54 atoms, 175 k-points) on 16 vCPUs, summing to 39 min.", "r²SCAN relaxation in a fixed cell, 12 runs (54 atoms, 3×3×3 k-mesh): from 43 s (4 steps) to 3.1 min (5 steps) on 16 vCPUs, summing to 22 min.", "Together these used 16 vCPU-hours.", "Its runs, timed or not, include those on the perfect crystal, but not any shared ones behind its elements' energies and its competing phases."]}}